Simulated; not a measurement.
{"material": "amorphous Ta₆₀Nb₂₃La₁₇ oxide", "nominal_atomic_percent": {"La": 5.11, "Nb": 6.91, "O": 69.97, "Ta": 18.02}, "how_its_cells_were_made": "The learned potential PET-MAD-S 1.6 cooled 6 melts of about 100 atoms (starting temperature 3900 to 4400 K) at 85 to 98 K/ps, with its pressure corrected to DFT's, to 45% of their starting temperature, and then to 300 K in a few ps. VASP, in r²SCAN+rVV10 without spin, then relaxed each glass's atoms and volume at 0 K. Springs kept the hot anions from pairing. So fast a quench leaves more disorder than a real glass has, and the composition may really crystallise or unmix.", "cell": "Number 5 of 6. One cell's values scatter about the glass's.", "atoms_in_the_cell": {"La": 5, "Nb": 7, "O": 70, "Ta": 18}, "structure": {"method": "A learned potential's quench, last relaxed in r²SCAN+rVV10 by our DFT code.", "cubic_cell_side_angstrom": 11.25, "positions_angstrom": {"La": [[1.84, 5.38, 10.34], [5.64, 5.61, 10.81], [3.57, 1.45, 5.8], [6.27, 9.88, 6.41], [4.34, 9.86, 10.09]], "Nb": [[3.34, 7.1, 7.03], [8.04, 3.01, 9.19], [0.12, 6.13, 5.05], [8.9, 5.75, 2.26], [8.27, 6.92, 5.5], [0.72, 0.31, 2.89], [7.82, 8.2, 8.92]], "O": [[5.82, 8.42, 0.03], [10.83, 2.52, 11.23], [9.52, 7.49, 1.9], [9.02, 1.9, 4.69], [2.49, 6.11, 2.75], [1.94, 6.01, 5.78], [10.29, 1.48, 2.38], [9.62, 5.83, 4.12], [8.38, 0.12, 6.67], [8.28, 5.62, 6.76], [4.56, 8.39, 7.33], [1.86, 2.95, 6.58], [11.22, 10.23, 6.76], [3.58, 3.4, 4.35], [8.71, 9.98, 2.24], [5.18, 1.3, 10.76], [10.07, 4.68, 1.26], [0.49, 9.74, 2.24], [4.68, 10.4, 4.64], [6.72, 7.91, 2.54], [5.87, 3.06, 1.63], [0.95, 4.42, 4.26], [2.25, 9.22, 9.5], [9.45, 9.88, 8.83], [4.02, 2.29, 8.13], [10.48, 11.21, 11.24], [0.82, 1.6, 4.39], [2.99, 10.91, 7.35], [6.46, 3.78, 9.47], [3.39, 6.16, 8.58], [9.49, 7.1, 9.03], [4.24, 6.29, 5.27], [10.67, 4.54, 6.29], [1.37, 0.97, 1.27], [3.66, 6.76, 0.29], [10.38, 10.72, 4.01], [6.62, 9.71, 8.85], [7.22, 11.05, 0.1], [10.36, 7.02, 6.39], [6.41, 2.96, 4.59], [6.43, 7.74, 5.25], [1.85, 8.28, 7.0], [5.78, 0.99, 6.45], [7.82, 1.38, 2.04], [0.31, 7.61, 3.87], [3.22, 9.48, 1.23], [7.24, 0.06, 4.43], [10.61, 1.82, 6.95], [8.02, 8.25, 7.04], [8.87, 1.07, 9.19], [0.55, 5.62, 8.54], [9.07, 8.46, 4.55], [0.47, 0.2, 8.95], [8.43, 8.89, 10.91], [1.11, 7.18, 0.6], [8.14, 2.63, 11.17], [3.87, 4.04, 10.63], [4.11, 8.25, 3.18], [5.88, 10.42, 1.94], [7.27, 5.53, 1.36], [6.72, 6.81, 9.19], [9.35, 4.29, 9.09], [2.76, 0.59, 10.35], [4.44, 0.96, 2.28], [1.72, 2.79, 9.95], [7.23, 5.8, 3.98], [7.83, 2.75, 7.29], [4.95, 5.33, 3.03], [8.38, 3.74, 2.78], [2.41, 11.02, 3.62]], "Ta": [[6.0, 1.14, 1.21], [5.49, 7.06, 3.77], [8.76, 0.43, 3.44], [7.11, 9.13, 1.14], [7.39, 1.72, 5.81], [9.45, 2.79, 1.23], [10.07, 5.71, 7.97], [1.59, 9.94, 7.93], [0.88, 1.15, 10.64], [6.5, 4.06, 3.1], [10.23, 8.85, 3.11], [0.32, 2.91, 5.7], [8.92, 10.79, 10.41], [4.06, 10.36, 2.92], [2.6, 7.62, 1.49], [3.67, 2.32, 9.87], [10.02, 0.13, 7.57], [2.92, 5.08, 4.27]]}}, "density": {"method": "The volume that VASP's r²SCAN+rVV10 gave after the learned potential's quench.", "known_error": "It was 4% from the measured density (root mean square) in 45 oxide glasses and dense films.", "g_per_cm3": 6.67}, "thermal_conductivity": {"method": "Calculated by the harmonic theory of Allen and Feldman, in r²SCAN+rVV10 without spin, by our plane-wave PAW DFT code. That relaxed the cell's atoms again at its volume, to 0.003 eV/Å, and found its force constants by perturbation theory, at 500 eV and Γ. They were interpolated to 4×4×4 wavevectors, with the long-ranged forces of the Born charges. A mode's diffusivity sums its couplings to the others by the heat flux, and we gave that sum's delta function a Gaussian's standard deviation of 1.1 meV, which is four spacings of the lower half of the modes. The modes have Bose–Einstein statistics, and the structure is frozen at every temperature. Anharmonicity, the long free paths of sound waves, any electrons' heat and a film's interfaces are left out.", "known_error": "It usually reads low, and it failed its check on films. For about 55 bulk oxide glasses at room temperature, it gave a median 0.8 of the measured value, and 0.65 to 1.1 for eight in ten. About a quarter of those were measured as diffusivities, which we multiplied by our own heat capacities. For 19 oxide and nitride films the median was 0.8 too, but that range was 0.5 to 1.6, and it predicted the changes between one laboratory's films no better than assuming none. In–Zn and In–Ga–Zn oxides read 0.45 to 0.75, and no oxide of Hf or Zr could be checked. Other temperatures are nearly unchecked, and the cold values can be much lower still, as Si₃N₄'s was at 100 K.", "at_300_k_w_per_m_k": 0.628, "along_x_y_and_z_at_300_k_w_per_m_k": [0.651, 0.639, 0.593], "by_temperature_w_per_m_k": {"100 K": 0.321, "150 K": 0.432, "200 K": 0.516, "250 K": 0.58, "300 K": 0.628, "400 K": 0.692, "500 K": 0.73, "600 K": 0.753}}, "dielectric_response": {"method": "Perturbation theory in r²SCAN+rVV10 by our DFT code, on a shifted 2×2×2 mesh, with the ions' part from the harmonic modes at Γ. One soft mode can dominate that part in a cell.", "known_error": "These weren't themselves checked against measurements. In 356 oxide cells both constants were a median 2% above those of a method in VASP, whose static constant erred by about 25% against measured oxides. That one was 1.6 to 1.8 times too high for five of nine films with much La or Zr, and only 0.4 to 0.6 of the four highest measured constants, those of Nb₂O₅, SrTa₂O₆, LaLuO₃ and a bismuth borate.", "electronic_dielectric_constant": 4.24, "static_dielectric_constant": 21.7, "mean_born_charges_e": {"La": 4.7, "Nb": 5.83, "O": -2.42, "Ta": 5.83}}, "run_times": ["r²SCAN+rVV10 relaxation, perturbation theory with a field and Allen–Feldman sums in our DFT code (100 atoms): 646 s on 16 vCPUs (AMD EPYC)."]}